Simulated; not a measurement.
{"formula": "Co2Al5", "space_group": "P6_3/mmc", "property": "optical response and colour of a metal", "method": {"name": "r²SCAN", "program": "dft", "known_error": "In our tests on 21 metals, its reflectance near 633 nm missed the measured one by 4 percentage points in the median, but by 19 to 28 in copper, TiN and AuAl₂, and in an earlier test by 38 in VN."}, "notes": ["The spectrum is that of independent particles, without local fields or spin–orbit coupling. The free electrons' damping isn't calculated, but taken as 0.1 eV. The transitions between bands are smeared by 0.1 eV, and their lifetimes, which would smooth peaks and dips, are left out.", "A reflectance is a flat surface's at normal incidence, and the colour is that of its mirror reflection in daylight. They and ε are means over polarisations. The film is free-standing and has that mean ε, and the sunlight is AM1.5G. The sphere is far smaller than the wavelength, and a value for a range is a mean over photon energy. The dip is the lowest clear local minimum from 390 to 750 nm, and its place is only rough.", "The lowest plasmon is taken as the first energy at which ε₁ rises through zero with an ε₂ under 2, or under 5 if that zero is sharp. The strongest peak of energy loss can lie far higher. Over 8 eV ε₁ often grazes zero, so the plasmon can be many eV wide, and another zero could have counted. Its energy hasn't been tested against measurement."], "structure": {"cell": {"a": 7.613, "c": 7.519}, "sites": [["Co", "2c", "1/3", "2/3", 0.25], ["Co", "6h", 0.8731, 0.7462, 0.25], ["Al", "2a", 0, 0, 0], ["Al", "6h", 0.5318, 0.0636, 0.25], ["Al", "12k", 0.1939, 0.3878, 0.0609]], "relaxed_in": "r²SCAN", "starting_structure": "a measured one from the Crystallography Open Database"}, "values": {"unscreened_plasma_energy_of_free_electrons_eV": 2.26, "least_unscreened_plasma_energy_over_polarisations_eV": 1.78, "polarisation_of_plasmon_and_onset": "across c", "lowest_plasmon_eV": 18.55, "interband_onset_eV": null, "reflectance_percent": {"450 nm": 46, "550 nm": 52, "633 nm": 53, "650 nm": 52}, "permittivity_at_633_nm": {"ε1": 9.5, "ε2": 24}, "dip_in_reflectance": {"wavelength_nm": 420, "reflectance_percent": 45}, "interband_ε2": {"0.5 eV": 30, "0.75 eV": 50, "1 eV": 42, "1.25 eV": 23, "1.5 eV": 23, "2 eV": 24, "3 eV": 16, "5 eV": 12}, "colour_CIELAB": {"L*": 77, "a*": 0, "b*": 5, "C*": 5}, "sunlight_absorbed_by_an_opaque_piece_percent": 47, "daylight_through_a_10_nm_film_percent": 21, "width_of_hyperbolic_range_eV": 0.0, "absorption_of_a_small_sphere_in_water_um2_per_um3": {"400 to 700 nm": 11, "700 to 1350 nm": 4.3}, "mean_interband_ε2_from_800_to_2500_nm": 35}, "ground_state": {"method": "r²SCAN", "program": "dft", "energy_above_hull_meV_per_atom": 0, "magnetic_order": "none"}, "notes_on_the_results": {"notes": ["The free electrons' plasma energy is 2.26 eV (2.5 across c and 1.8 along c). The plasmon is given for light polarised across c, where the crystal conducts best. That polarisation's ε₁ first rises through zero at 0.29 eV, but with an ε₂ of 34 that is too damped to count as a plasmon. The lowest zero that is sharp, or has little loss, is the plasmon at 18.55 eV.", "Up to 8 eV, the mean ε₂ of the transitions between bands has local peaks of 53 at 0.8 eV and 23 at 3.6 eV. For light polarised across c, the ε₂ of the transitions between bands is already over 1 at 0.3 eV, the lowest energy that is looked at, so no onset is given. A clear window, in which it stays under 1 just above the plasmon, is looked for only where the plasmon lies under 5 eV.", "Between 0.5 and 5 eV, a small sphere of it in water absorbs with its most prominent peak at 1.28 eV, where its cross-section for each volume is 5.6 μm² per μm³ and ε is 3.4 + 18i for the polarisation that absorbs most. By 5 eV that cross-section has risen further, to 44. The sphere's plasmon needs ε₁ near −3.5 and a small ε₂.", "From 1.04 eV to 1.23 eV, ε₁ is negative for one polarisation and positive for another, and that is the widest of several such stretches. But to count as hyperbolic it has to be larger in size than ε₂ in both, and no such range is 0.05 eV wide. Within that stretch it comes nearest at 1.16 eV, where ε is −3.8 + 28i across c and 14 + 33i along c."]}, "run_times": {"this_property": ["r²SCAN single point with independent-particle optics (28 atoms, 6×6×6 k-mesh, 158 empty bands): 17 min on 16 vCPUs (Intel Xeon)."]}}